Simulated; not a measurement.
{"fragment": "SiH2Cl2", "formula": "SiH2Cl2", "face": "IrSi(011)", "about": "Part of a network of reactions for the thermal atomic layer deposition of IrSi on itself. The slab was cut from the crystal at rev-vdW-DF2's lattice (a = 5.556, b = 3.295, c = 6.265 Å), and is 7.4 Å thick, with its lowest 50% of atoms held and Si outermost. In rev-vdW-DF2 it had the lowest surface energy, by only 1 to 3%, of 38 endings of 9 low-index faces that aren't polar, each in its smallest cell, at chemical potentials midway between those of the film's equilibria with its two neighbouring solids. In rev-vdW-DF2's tests of this slab with Cl, CO and an adatom, a finer k-mesh than the energies' moved an energy of adsorption by up to 0.03 eV (1.6%), and more held layers by 0.07 eV (4.1%), where the percentages are of those energies' mean size.", "method": "Plane-wave PAW DFT. rev-vdW-DF2 made the structures and vibrations, from starts that learned potentials proposed, and r²SCAN+rVV10, optB88-vdW and RPBE are single points on those structures. optB88-vdW is close kin to rev-vdW-DF2, so their agreement shows little, and RPBE has no dispersion, so it binds large fragments too weakly. A star marks what is adsorbed. Each fragment is alone in its cell on a clean face, where a film that grows is crowded and rough. Energies are electronic, with no zero-point energy unless they say so. The slab is Ir48Si48, with its lowest 48 atoms held, in a cell of 1.57 nm² by 25 Å, with a dipole correction. Its k-mesh is 2×2 shifted for structures and 2×2 shifted for energies, which are extrapolated from a Gaussian smearing of 0.2 eV. Each energy had a search for lower electronic states. rev-vdW-DF2's also tested for a magnet, and the other methods have spin only where it found one. Free molecules and solids were relaxed in rev-vdW-DF2 too, in cells and meshes of their own, and each method has one cutoff for them and the slab. Atoms count as bonded within 1.22 times the sum of their covalent radii plus 0.1 Å, and hollows of different stacking aren't told apart. Wavenumbers are with the slab held still, so by the reduced mass the stretch of a bond to one of its atoms is too low, by up to about half where that atom is much the lighter.", "search": "The learned potential PET-MAD relaxed 112 starts, which were made by bringing the free molecule down onto the face, so a form that lies behind a barrier isn't among them. It then tried 64 changes to the lowest. Another learned potential relaxed 144 more starts. DFT relaxed 5 of the proposed structures.", "known_errors": ["Against 9 binding energies of H, O and small molecules on Ru, Rh and Ir, derived from measurements, the mean absolute error was 0.33 eV (29% of the mean size) in rev-vdW-DF2, 0.49 (43%) in r²SCAN+rVV10, 0.33 (29%) in optB88-vdW and 0.29 (25%) in RPBE. In rev-vdW-DF2, all of them were too strong. RPBE's error is mostly that of NH₃ and two alkanes, which it binds too weakly or not at all. In rev-vdW-DF2, 7 differences between them of over 0.2 eV (0.61 on average) were 25% off, and 100% had the right sign. So rev-vdW-DF2 missed our pass mark (0.2 eV and 25%, with differences under 50% off and 85% right in sign). Trends between faces are barely tested. No measured case had a halogen, a precursor or a large ligand, or was on Mo or a compound.", "A random 75 early fragments were searched again, about three times as hard and from another seed. In rev-vdW-DF2 that found a state over 0.1 eV lower (3% of a mean formation energy) in 6 of them, by at most 0.8 eV. The larger ones among them had had about 50 to 65 starts on PET-MAD, where later ones have 112."], "first_starts_that_became_something_else_on_PET-MAD": {"SiHCl2* + H*": 7, "SiHCl* + Cl* + H*": 2}, "adsorption_energy_eV": {"reaction": "SiH2Cl2(g) → SiH2Cl2*", "rev-vdW-DF2": -0.44, "r²SCAN+rVV10": -0.51, "optB88-vdW": -0.49, "RPBE": 0.24, "range": "0.75 eV, 179% of their mean size (0.07 eV without RPBE)", "signs": "differ, but only by RPBE's"}, "formation_energy_eV": {"reaction": "2 HCl(g) + SiH4(g) → SiH2Cl2* + 2 H2(g)", "rev-vdW-DF2": -2.03, "r²SCAN+rVV10": -2.18, "optB88-vdW": -2.13, "RPBE": -1.18, "range": "1.00 eV, 53% of their mean size (0.15 eV without RPBE)", "signs": "agree"}, "desorption": {"about": "Whole, by detailed balance with an ideal gas, assuming that every collision sticks with no barrier, on 15 sites a nm². It may react sooner. The adsorbate's atoms vibrate harmonically on a rigid slab, with imaginary modes and those under 50 cm⁻¹ raised to that, which understates the entropy of what is loosely bound.", "°C": [200, 300, 400], "rev-vdW-DF2_zero_point_change_on_adsorbing_eV": -0.01, "free_energy_of_adsorption_at_10_Pa_eV": {"rev-vdW-DF2": [0.73, 0.96, 1.19], "r²SCAN+rVV10": [0.66, 0.89, 1.12], "optB88-vdW": [0.68, 0.92, 1.15]}, "log10_rate_constant_per_s": {"rev-vdW-DF2": [11.6, 12.3, 12.8], "r²SCAN+rVV10": [10.9, 11.7, 12.2], "optB88-vdW": [11.2, 11.9, 12.4], "range": [0.7, 0.6, 0.6]}, "unbound_at_this_structure_or_too_weakly_bound_for_a_rate_in": ["RPBE"]}, "in_rev-vdW-DF2": {"bonded": "no bond to the slab", "bonds_to_the_slab_Å": "none, and the nearest contact is 2.11 Å", "own_bonds_Å": {"Cl1–Si2": 2.06, "Si2–H3": 1.48, "Si2–H4": 1.52, "Si2–Cl5": 2.06}, "bader_charge_e": -0.0, "bader_charges_e": {"Cl1": -0.74, "Si2": 2.68, "H3": -0.62, "H4": -0.59, "Cl5": -0.74}, "work_function_eV": {"clean": 4.95, "with_it": 4.76}, "largest_move_of_a_slab_atom_Å": 0.05, "wavenumbers_cm-1": "19 24 27 52 74 145 181 481 541 558 646 786 864 1893 2193", "poses_and_their_eV_above_it_on_the_structures_mesh": [["no bond to the slab", 0.0], ["no bond to the slab", 0.03]], "structure_Å": "Cl1 0.00 0.00 3.19; Si2 -0.76 1.89 2.85; H3 -1.86 2.13 3.83; H4 -1.20 1.97 1.40; Cl5 0.71 3.29 3.16"}, "doubts": ["Some of these results are doubtful; see the notes after them."], "notes_on_the_results": {"doubts": ["In DFT 1 of its 5 starts didn't stay whole, and the lowest of those became SiHCl* + Cl* + H*, so this minimum may be a high and short-lived one, whose energy is no guide to how strongly the face binds it."]}, "run_times": ["a search for a fragment's poses with the learned potential PET-MAD (101 atoms): 698 s on 16 vCPUs (AMD EPYC).", "relaxations with a learned potential, and not DFT (101 atoms): 17 s on one shared H100.", "rev-vdW-DF2 relaxation of a slab, 6 runs (96 to 101 atoms): 55 to 363 s each on 16 vCPUs (AMD EPYC, Intel Xeon).", "rev-vdW-DF2 single point on a slab, with a search for lower electronic states, 3 runs (96 to 101 atoms): 29 to 2,449 s each on 16 vCPUs (AMD EPYC, Intel Xeon).", "r²SCAN+rVV10 single point on a slab, with a search for lower electronic states, 2 runs (96 to 101 atoms): 116 to 210 s each on 16 vCPUs (AMD EPYC, Intel Xeon).", "optB88-vdW single point on a slab, with a search for lower electronic states, 2 runs (96 to 101 atoms): 31 to 48 s each on 16 vCPUs (AMD EPYC).", "RPBE single point on a slab, with a search for lower electronic states, 2 runs (96 to 101 atoms): 21 to 27 s each on 16 vCPUs (AMD EPYC).", "rev-vdW-DF2 force constants of an adsorbate by finite differences in the DFT code (101 atoms): 1,683 s on 16 vCPUs (Intel Xeon)."]}